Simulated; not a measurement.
{"formula": "CaSiN2", "space_group": "Pbca", "property": "surface energy and band edges", "of": {"face": "(0 0 1)", "termination": "N, with CaSi at 0.42 Å, N at 0.82 Å, N at 1.87 Å, CaSi at 2.25 Å, N at 2.66 Å, N at 3.68 Å and CaSi at 4.09 Å beneath it as cut"}, "method": {"name": "r²SCAN on a slab, with HSE06 for the band edges that are marked so", "program": "dft", "known_error": "In our tests on ten faces, ionisation energies were on average 0.4 eV off in HSE06 and 0.8 in r²SCAN, and up to 1.1 and 1.7 too low (MgO), and seven faces' affinities 0.3 and 0.4 eV off on average, and up to 0.9 and 1.2; the surface energy is untested."}, "notes": ["The band edges are the crystal's own, and leave out the face's states in the gap.", "The cut breaks 7.7 Ca–N (2.41 Å) and 7.7 Si–N (1.75 Å) bonds per nm², for the two new faces together.", "The slab is bare and stoichiometric. A learned potential (PET-OMat) chose its cut and starting positions, from which r²SCAN relaxed it, with its middle held. A reconstruction may have been missed.", "The remaining notes are on the crystal's structure and ground state.", "A real form can lie above another if it is made at high pressure or temperature. DFT can also misrank two forms, as r²SCAN puts rutile above anatase, and hcp Co above bcc.", "The gap in r²SCAN is typically 20 to 30% too narrow, by our tests."], "caution": "Some of these results are doubtful; see the notes after them.", "values": {"surface_energy_J_per_m2": 1.54, "ionisation_energy_eV": 4.64, "electron_affinity_eV": 0.63, "ionisation_energy_hse06_eV": 5.15, "electron_affinity_hse06_eV": 0.41, "gap_at_face_eV": 3.2, "filled_surface_states_above_valence_top_eV": 0.22, "empty_surface_states_below_conduction_bottom_eV": 0.6, "tensile_surface_stress_averaged_over_directions_N_per_m": 0.9, "outer_atoms_move_out_from_slab_middle_A": {"N": -0.06}}, "structure": {"cell": {"a": 5.121, "b": 10.196, "c": 14.788}, "sites": [["Ca", "8c", 0.1521, 0.2257, 0.1875], ["Ca", "8c", 0.241, 0.509, 0.5651], ["Si", "8c", 0.1837, 0.23, 0.4373], ["Si", "8c", 0.2272, 0.5163, 0.812], ["N", "8c", 0.0949, 0.5232, 0.2156], ["N", "8c", 0.1486, 0.7231, 0.0354], ["N", "8c", 0.1953, 0.5732, 0.4091], ["N", "8c", 0.2234, 0.1799, 0.8382]], "relaxed_in": "r²SCAN", "starting_structure": "a measured one from the Crystallography Open Database", "slab": {"atoms": 128, "thickness_A": 29.6, "surface_cell": {"a": 5.12, "b": 10.2, "gamma": 90.0}}}, "ground_state": {"method": "r²SCAN", "program": "dft", "energy_above_hull_meV_per_atom": 14, "magnetic_order": "none"}, "notes_on_the_results": {"notes": ["The lowest of the face's empty states lies only 1.23 eV under the vacuum level, and so may reach well outside the face.", "The remaining notes are on the crystal's structure and ground state.", "The crystal lies 14 meV per atom above another structure of this formula, one from our own calculations in space group P2_12_12_1."]}, "run_times": {"this_property": ["The learned potential PET-OMat, first guess at the structure, which DFT may not use (64 atoms): 13 s on 4 vCPUs (AMD EPYC).", "The learned potential PET-OMat, screening and relaxations of candidate slabs, 4 runs: from 5.1 min (at most 128 atoms, 1 face) to 31 min (at most 200 atoms, 7 faces) on 16 vCPUs (AMD EPYC), summing to 56 min.", "r²SCAN relaxation in a fixed cell, 7 runs (cell with vacuum): from 32 s (64 atoms, 8 k-points, 6 steps) to 6.5 min (192 atoms, 10 k-points, 10 steps) on 16 vCPUs (AMD EPYC), summing to 18 min.", "r²SCAN single point, 15 runs: from 13 s (64 atoms, 6 k-points, cell with vacuum) to 11 min (192 atoms, 44 k-points, cell with vacuum) on 16 vCPUs (AMD EPYC), summing to 32 min.", "r²SCAN single point with band energies, 2 runs (cell with vacuum): 1.8 min (128 atoms, 8 k-points, bands at 18 k-points) and 8.3 min (192 atoms, 12 k-points, bands at 22 k-points) on 16 vCPUs (AMD EPYC).", "r²SCAN single point with band energies (64 atoms, 8 k-points, bands at 1 k-point): 22 s on 4 vCPUs (AMD EPYC).", "HSE06 single point with band energies (64 atoms, 8 k-points, bands at 1 k-point): 35 s on 32 vCPUs (AMD EPYC).", "HSE06 single point (64 atoms, 6 k-points, cell with vacuum): 73 s on 16 vCPUs (AMD EPYC).", "Together these used 32 vCPU-hours.", "These runs were for 4 cuts of its faces together."]}}